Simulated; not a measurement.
{"formula": "CaLaCrVO6", "space_group": "Pc", "property": "refractive index and optical absorption", "method": {"name": "r²SCAN+U by independent particles, moved to HSE06's gap, without excitons, local fields, phonons or spin–orbit coupling", "program": "dft", "known_error": "We have no test on magnets, and in our tests on 54 other crystals with direct gaps over 1.2 eV, it missed the refractive index measured below the gap by 3% on average."}, "notes": ["The onsets share the error of HSE06's gap. In our tests on 44 magnetic insulators of 3d metals, HSE06 missed the measured gap, mostly an edge of absorption, by 0.7 eV on average, and was usually too wide.", "The remaining notes are on the crystal's structure and ground state.", "In our tests on oxides, the gap in r²SCAN with a U missed measured ones by 0.5 eV on average, and was about as often too wide as too narrow.", "r²SCAN+U can choose the wrong magnetic order, or give one to a crystal that really has none."], "caution": "Some of these results are doubtful; see the notes after them.", "structure": {"cell": {"a": 5.395, "b": 5.42, "c": 9.405, "beta": 124.64}, "sites": [["Ca", "2a", 0, 0.2127, 0], ["La", "2a", 0.4889, 0.2733, 0.4976], ["Cr", "2a", 0.7423, 0.2515, 0.2482], ["V", "2a", 0.2444, 0.2508, 0.7501], ["O", "2a", 0.0008, 0.4578, 0.7841], ["O", "2a", 0.0584, 0.0314, 0.2838], ["O", "2a", 0.4154, 0.4656, 0.2091], ["O", "2a", 0.4851, 0.0351, 0.72], ["O", "2a", 0.5637, 0.2613, 0.9982], ["O", "2a", 0.9312, 0.2325, 0.5005]], "relaxed_in": "r²SCAN+U (U = 1 eV on Cr and 1 eV on V)", "starting_structure": "a calculated one from the Materials Project"}, "values": {"refractive_index_at_long_wavelengths": 2.26, "electronic_permittivity": 5.12, "refractive_index_at_589_nm": 2.37, "refractive_index_at_589_nm_by_polarisation": {"nearly perpendicular to the ab plane": 2.32, "along b": 2.36, "at 6° from a": 2.41}, "birefringence_at_long_wavelengths": 0.08, "birefringence_at_589_nm": 0.092, "abbe_number": 13, "onset_of_direct_absorption_at_1_per_μm_eV": 2.83, "onset_above_band_gap_eV": 0.07, "onset_of_direct_absorption_at_10_per_μm_eV": 3.45, "direct_absorption_at_589_nm_per_μm": 0, "efficiency_of_an_ideal_solar_cell_0.5_μm_thick_by_direct_absorption_percent": 5.2}, "ground_state": {"method": "r²SCAN+U", "program": "dft", "energy_above_hull_meV_per_atom": 11, "magnetic_order": "antiferromagnetic"}, "notes_on_the_results": {"notes": ["Every transition is moved up by 1.55 eV, which makes the least direct gap 2.81 eV, as in HSE06. The band gap in HSE06 is 2.76 eV, and without phonons nothing is absorbed between the two.", "The transition across r²SCAN+U's least direct gap is forbidden or nearly so: its Kane energy 2|p|²/m is under 0.01 eV. The first transition at that point whose mean Kane energy is 1 eV or more lies 2.68 eV higher.", "The polarisations' onsets lie close together: their spread, from where one reaches 1 per μm to where all do, is 0.01 eV.", "Up to 10 eV, the mean ε₂, smoothed, has peaks of 0.52 at 3.0 eV, 4.2 at 3.6 eV, 4.6 at 5.6 eV and 5.0 at 7.8 eV.", "Sunlight (AM1.5G) offers 3.5 mA/cm² above the band gap of 2.76 eV, of which a film 500 nm thick on a mirror, with no reflection at its front, absorbs 2.3 by direct transitions. With only the radiative loss of a perfect absorber with that gap, a film's efficiency would be 5.2%. That is as uncertain as the absorption near the edge.", "The shift exceeds the gap that it corrects, so the strength of the absorption near the edge is uncertain. Where that absorption is strong, the index is uncertain too, even at long wavelengths. In a magnet one shift for all transitions is crude, and those within an ion's own shell, which colour many such crystals, are missing. r²SCAN+U misplaces the f levels of La, so the transitions from or to them are unreliable."]}, "run_times": {"this_property": ["HSE06 single point with band energies (40 atoms, 16 k-points, bands at 3 k-points, spin-polarised): 6.7 min on 16 vCPUs (AMD EPYC).", "r²SCAN+U single point with independent-particle optics, 2 runs (40 atoms, 96 k-points, spin-polarised): 3.2 min (1 k-point for the optics, 157 empty bands) and 93 min (213 empty bands) on 16 vCPUs (AMD EPYC).", "Together these used 28 vCPU-hours."]}}